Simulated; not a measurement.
{"formula": "MnPd2Ag", "space_group": "I4/mmm", "property": "relaxed structure and formation energy", "method": {"name": "r²SCAN", "program": "dft", "known_error": "On magnetic metals in our tests, it missed measured formation enthalpies by 0.08 eV per atom and volumes by 2% on average. Its competing phases and elements may have used any of our builds. Put on one zero, their energies agreed within 0.13 meV per atom in nine of ten, but about one magnetic run in fifty ended in another state."}, "notes": ["A learned potential took the relaxation's first steps, and DFT finished it. No distortion of lower symmetry was looked for, except any that an order of spins or orbitals brings, so the crystal may be unstable against one.", "The hull is built from a list of measured and predicted phases of these elements, in the same method. Most of those were relaxed by a learned potential and then loosely by DFT, which in a few left the potential's cell as it was.", "In our tests the cohesive energies of 22 transition metals missed by 0.4 eV per atom on average, and a compound carries its elements' errors in proportion.", "The states at the Fermi level are averaged over about 0.1 eV.", "The formation energy is relative to antiferromagnetic δ-Mn (lower in r²SCAN than its usual form), fcc Pd (ferromagnetic in r²SCAN, unlike the real metal; the moments lower that metal by about 10 meV per Pd atom) and fcc Ag.", "r²SCAN can give a metal moments that are too large, or that the real one lacks, and can choose the wrong order."], "caution": "Some of these results are doubtful; see the notes after them.", "values": {"formation_energy_eV_per_atom": -0.301, "energy_above_hull_meV_per_atom": 45, "cohesive_energy_eV_per_atom": 3.88, "band_gap_eV": 0.0, "states_at_fermi_level_per_eV_per_atom": 0.32, "unenhanced_sommerfeld_coefficient_mJ_per_K2_per_mol_of_atoms": 0.76, "density_g_per_cm3": 10.05, "volume_Å3_per_atom": 15.51, "magnetic_order": "antiferromagnetic", "kind_of_order_is_decided_in_this_method": true, "net_moment_μB_per_formula_unit": 0.0, "dimensions_of_bonding": 3, "is_polar": false, "nearest_neighbours_Å": {"Mn–Pd": 2.76, "Pd–Ag": 2.76}, "neighbours": {"Mn": "8 Pd at 2.76 Å and 4 Ag at 2.90 Å [cuboctahedron]", "Pd": "4 Mn at 2.76 Å, 4 Ag at 2.76 Å and 4 Pd at 2.90 Å [cuboctahedron]", "Ag": "8 Pd at 2.76 Å and 4 Mn at 2.90 Å [cuboctahedron]"}, "lowest_mixture_of_other_formulas": [{"formula": "MnPd2", "space_group": "Pnma", "share_of_atoms": 0.4, "formation_energy_eV_per_atom": -0.454, "structure_is_from": "the Materials Project"}, {"formula": "PdAg3", "space_group": "P4/mmm", "share_of_atoms": 0.333, "formation_energy_eV_per_atom": -0.075, "structure_is_by_analogy": true}, {"formula": "Mn7Pd9", "space_group": "I4/mmm", "share_of_atoms": 0.267, "formation_energy_eV_per_atom": -0.521, "structure_is_from": "the Materials Project"}], "energy_above_that_mixture_meV_per_atom": 45}, "structure": {"cell": {"a": 4.1, "c": 7.382}, "sites": [["Mn", "2a", 0, 0, 0], ["Pd", "4d", 0, 0.5, 0.25], ["Ag", "2b", 0, 0, 0.5]], "relaxed_in": "r²SCAN", "before_relaxation": {"source": "a calculated one from the Alexandria database", "space_group": "Fm-3m", "cell": {"a": 6.335}, "sites": [["Mn", "4a", 0, 0, 0], ["Pd", "8c", 0.25, 0.25, 0.25], ["Ag", "4b", 0.5, 0.5, 0.5]]}}, "notes_on_the_results": {"notes": ["The crystal's relaxation began in space group Fm-3m with 4 atoms in the primitive cell, and didn't keep that symmetry.", "Another structure of this formula, one built by analogy with a form of MnPd₂Au, in space group Fm-3m, lies 15 meV per atom above the crystal.", "Against the structure on which the magnetic orders were first compared, the lowest one's relaxation strains the crystal by up to 16.0%."]}, "run_times": {"relaxation_and_ground_state": ["The learned potential PET-OMat, first guess at the structure, which DFT may not use (4 atoms): 7 s on 4 vCPUs (AMD EPYC).", "r²SCAN single point, 7 runs (spin-polarised): from 6 s (4 atoms, 5×5×5 k-mesh) to 59 s (16 atoms, 128 k-points, light settings) on 4 vCPUs (Intel Xeon), summing to 3.2 min.", "r²SCAN single point, 3 runs (spin-polarised): from 26 s (8 atoms, 2,048 k-points) to 65 s (16 atoms, 1,024 k-points) on 16 vCPUs (Intel Xeon), summing to 2.1 min.", "r²SCAN relaxation (4 atoms, 9×9×9 k-mesh, spin-polarised, 5 steps): 12 s on 4 vCPUs (Intel Xeon).", "r²SCAN relaxation, 4 runs (spin-polarised): from 10 s (4 atoms, 16×16×16 k-mesh, 4 steps) to 58 s (8 atoms, 2,048 k-points, 10 steps) on 16 vCPUs (Intel Xeon), summing to 2.2 min.", "r²SCAN single point with band energies (8 atoms, 2,048 k-points, bands at 160 k-points, spin-polarised): 38 s on 16 vCPUs (Intel Xeon).", "Together these used 93 vCPU-minutes."]}}